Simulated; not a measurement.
{"formula": "Li8NbO6", "space_group": "P-1", "property": "altermagnetism and spin splitting", "method": {"name": "r²SCAN", "program": "dft", "known_error": "Its classing of a given order agreed with a second analysis for all 137 antiferromagnets in our tests, so it is as sure as the calculated order and structure."}, "notes": ["These values belong to the calculated collinear order, which may well not be the real one, and another order would have others.", "The remaining notes are on the crystal's structure and ground state.", "r²SCAN can choose the wrong magnetic order, or give one to a crystal that really has none."], "caution": "The crystal's structure or ground state is in some doubt; see the notes after the results.", "values": {"is_altermagnet": false, "largest_spin_moment_within_a_sphere_μB": 0.46}, "structure": {"cell": {"a": 5.331, "b": 5.453, "c": 5.923, "alpha": 91.2, "beta": 115.75, "gamma": 119.01}, "sites": [["Li", "2i", 0.1286, 0.2356, 0.6372], ["Li", "2i", 0.2632, 0.4962, 0.3672], ["Li", "2i", 0.2994, 0.6317, 0.9748], ["Li", "2i", 0.4115, 0.8973, 0.646], ["Nb", "1a", 0, 0, 0], ["O", "2i", 0.1297, 0.9055, 0.7539], ["O", "2i", 0.1565, 0.7626, 0.2436], ["O", "2i", 0.4812, 0.391, 0.2404]], "relaxed_in": "r²SCAN", "starting_structure": "a calculated one from the Open Quantum Materials Database"}, "ground_state": {"method": "r²SCAN", "program": "dft", "energy_above_hull_meV_per_atom": 57, "magnetic_order": "antiferromagnetic"}, "notes_on_the_results": {"notes": ["In the calculated order, spins are opposed in all of the Nb–Nb pairs at 5.33 Å and in all at 5.45 Å. The real crystal's pattern can be another.", "It isn't an altermagnet, since a translation takes one spin's atoms to the other's, which makes the two spins' bands the same at every k-point. None of the orders that were searched is one.", "The remaining notes are on the crystal's structure and ground state.", "The crystal's relaxation began in space group R-3 with 15 atoms in the primitive cell, and didn't keep that symmetry.", "Without a U, the gap in r²SCAN of a compound with moments on an open d shell can be several times too narrow."]}}